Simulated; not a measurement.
{"formula": "Cs2HfF6", "space_group": "P-3m1", "property": "the phonon spectrum, its stability, and the vibrational entropy and zero-point energy", "method": {"name": "harmonic phonons, starting from the crystal as relaxed in r²SCAN", "program": "dft", "settings": {"functional": "r2SCAN"}, "run_in": "r²SCAN", "as_run": ["Harmonic phonons with r²SCAN, by frozen waves at 6 distinct wavevectors, interpolated by phonopy from a superlattice that is at least 12 Å across. The LO–TO splitting is from Born charges and ε∞ found by perturbation theory with r²SCAN."], "by_quantity": ["standard entropy: r²SCAN, harmonic, at 298 K", "heat capacity: r²SCAN, harmonic, at constant volume, at 298 K", "highest phonon at Γ without LO–TO splitting: r²SCAN, harmonic"], "in_general": "Force constants come from frozen waves, after relaxing the crystal again if the functional is another, and the LO–TO splitting from Born charges. Anharmonicity is left out, so a structure that heat keeps stable can have imaginary modes. Soft modes depend strongly on the cell, and therefore on the functional. Nine in ten simple crystals' entropies lie within 6% of measured ones (76 tests; CRC Handbook; Robie and Hemingway, 1995). The DFT code gives the forces and Born charges. Our own scripts find the force constants and frequencies at the calculated wavevectors. phonopy interpolates between them, and the scripts sum over its modes."}, "notes": ["Harmonic phonons with r²SCAN, by frozen waves at 6 distinct wavevectors, interpolated by phonopy from a superlattice that is at least 12 Å across. The LO–TO splitting is from Born charges and ε∞ found by perturbation theory with r²SCAN.", "Dispersion: every mode's frequency in cm⁻¹ along three lines from Γ, in the reciprocal axes of the conventional cell, up to the wave that doubles the primitive cell. A point with * is interpolated. At ζ = 0 the modes have the field of a long wave along that line."], "structure": {"cell": {"a": 6.382, "c": 4.986}, "sites": [["Cs", "2d", "1/3", "2/3", 0.3032], ["Hf", "1a", 0, 0, 0], ["F", "6i", 0.1513, 0.8487, 0.7779]], "relaxed_in": "r²SCAN", "starting_structure": "a measured one from the Crystallography Open Database"}, "values": {"has_no_imaginary_phonon_by_r²SCAN": true, "lowest_optical_phonon_at_Γ_(negative_if_imaginary)_by_r²SCAN_in_cm⁻¹": 56, "highest_phonon_at_Γ_without_the_LO_shift_by_r²SCAN_in_cm⁻¹": 581, "lowest_phonon_among_the_waves_that_double_the_cell_(negative_if_imaginary)_by_r²SCAN_in_cm⁻¹": 37, "most_imaginary_phonon_(negative_or_0_if_there_is_none)_by_r²SCAN_in_cm⁻¹": 0, "top_of_the_phonon_spectrum_by_r²SCAN_in_cm⁻¹": 582, "mean_phonon_frequency_by_r²SCAN_in_cm⁻¹": 203, "ratio_of_the_lowest_phonon_gap's_upper_edge_to_its_lower_(1_if_there_is_no_gap)_by_r²SCAN": 1.06, "zero-point_energy_by_r²SCAN_in_meV_per_atom": 37.8, "vibrational_entropy_at_298_K_by_r²SCAN_in_J/(K·mol_of_atoms)": 35.9, "harmonic_heat_capacity_at_298_K_by_r²SCAN_in_J/(K·mol_of_atoms)": 22.2}, "notes_on_the_results": {"notes": ["Stability: no mode is imaginary at the wavevectors that were calculated, and the interpolation finds none between them, though it can miss a weak instability to a uniform strain.", "At Γ the optical modes are at 56, 65, 67 (×2), 72, 77 (×2), 79 (×2), 136 (×2), 154, 162, 198 (×2), 233 (×2), 244, 463, 469 (×2), 477 (×2) and 581 cm⁻¹. That is without the field of a longitudinal wave, which raises no mode above the highest. The whole spectrum's top is 582 cm⁻¹.", "On the zone's boundary, where a wave doubles the cell, the lowest mode at each point is 37 cm⁻¹ at M, 42 cm⁻¹ at L and 45 cm⁻¹ at A. The softest has 43% of its kinetic energy on Hf, 33% on Cs and 23% on F, and moves the atoms mostly perpendicular to c.", "Branches, with each element's share of their kinetic energy: 14 from 0 to 141 cm⁻¹ (44% F, 43% Cs, 14% Hf); 7 from 149 to 254 cm⁻¹ (91% F); 5 from 447 to 532 cm⁻¹ (90% F); 1 from 579 to 582 cm⁻¹ (100% F). The widest gap between them spans 193 cm⁻¹. The lowest gap runs from 141 to 149 cm⁻¹, and the frequency of its upper edge is 1.06 times that of its lower edge.", "The mean frequency is 203 cm⁻¹. By element it is 62 for Cs, 153 for Hf and 259 for F. At 298 K the root-mean-square displacement along one axis, averaged over all directions, is 0.144 Å for Cs, 0.118 Å for Hf and 0.171 Å for F.", "The zero-point energy is 37.8 meV per atom, and the vibrational free energy, with it, is −24 meV per atom at 298 K, −165 at 600 K and −409 at 1000 K. At 298 K the entropy is 35.9 and the heat capacity at constant volume 22.2 J/(K·mol of atoms), which is 89% of 3R. These leave out anharmonicity and thermal expansion.", "Along (ζ, 0, 0), ζ = 0: 0 (×3), 56, 65, 67 (×2), 72, 77 (×2), 79, 104, 136, 137, 154, 162, 198, 233 (×2), 236, 244, 463, 469, 477 (×2), 532, 581; ζ = 1/4*: 22, 24, 44, 54, 59, 61, 66, 74, 79, 82, 83, 98, 135, 139, 158, 160, 200, 231, 232, 242, 244, 455, 469, 477, 484, 529, 581; ζ = 1/2: 37, 40, 48, 51, 51, 63, 73, 75, 83, 83, 84, 87, 134, 141, 157, 163, 203, 228, 232, 243, 247, 449, 470, 476, 490, 525, 581.", "Along (ζ, ζ, 0), ζ = 0: as above; ζ = 1/3*: 42, 45 (×2), 51, 56 (×2), 77 (×2), 82 (×2), 84, 85, 138 (×2), 157, 165, 212 (×2), 243 (×2), 243, 447, 472 (×2), 509 (×2), 581; ζ = 1/2: 37, 40, 48, 51, 51, 63, 73, 75, 83, 83, 84, 87, 134, 141, 157, 163, 203, 228, 232, 243, 247, 449, 470, 476, 490, 525, 581.", "Along (0, 0, ζ), ζ = 0: 0 (×3), 56, 67 (×2), 72, 77 (×2), 79 (×2), 84, 136 (×2), 154, 198 (×2), 206, 233 (×2), 244, 469 (×2), 477 (×2), 523, 581; ζ = 1/4: 27 (×2), 39, 58, 64 (×2), 74 (×2), 78 (×2), 78, 82, 125 (×2), 152, 200 (×2), 210, 237 (×2), 239, 466 (×2), 479 (×2), 516, 581; ζ = 1/2: 45 (×2), 56 (×2), 58, 67, 72, 76 (×4), 84, 109 (×2), 149, 201 (×2), 221, 228, 240 (×2), 463 (×2), 481 (×2), 509, 582."]}, "run_times": {"this_calculation": ["r²SCAN single point, 9 runs (9 atoms, 96 k-points): 4 to 19 s each on 4 vCPUs (AMD EPYC), summing to 2.3 min.", "r²SCAN single point, 34 runs: from 9 s (18 atoms, 48 k-points) to 56 s (36 atoms, 24 k-points) on 16 vCPUs, summing to 11 min.", "r²SCAN DFPT permittivity and Born charges with their ground state (9 atoms, 60 k-points): 44 s on 4 vCPUs (AMD EPYC).", "phonopy, phonon spectrum and thermal properties from given force constants (9 atoms): 3 s on 4 vCPUs (AMD EPYC).", "phonopy, phonon dispersion from given force constants (9 atoms): 2 s on 4 vCPUs (AMD EPYC).", "Together these used 3.1 vCPU-hours."]}}